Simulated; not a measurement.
{"formula": "Ba2BiV2O7(PO4)", "space_group": "P2_1/c", "property": "Bader charges", "method": {"name": "r²SCAN, with Bader's analysis of the density", "program": "our DFT code", "known_error": "In our tests on over 100 crystals, our DFT code's and VASP's mean charges of an element differed by 0.01 e in the median, and by about 0.3 e at most, in perchlorates, where our DFT code's match a calculation with all the electrons."}, "notes": ["Sites are numbered by element in the order of the structure's list, and are given only where an element's atoms differ by 0.05 e or more.", "A Bader charge is not an oxidation state: in a salt it's usually smaller, and in an alloy it also counts how the atoms share the space.", "Our own script averages the atoms' charges, and gives any maximum of the density on a bond between two like atoms of a non-metal or metalloid to those atoms.", "The values leave out spin–orbit coupling.", "The remaining notes are on the crystal's structure and ground state.", "With spin–orbit coupling a gap in r²SCAN is usually too narrow, so it needn't be nearer the real one than the gap without."], "caution": "The crystal's structure or ground state is in some doubt; see the notes after the results.", "structure": {"cell": {"a": 12.272, "b": 7.726, "c": 10.928, "beta": 103.06}, "sites": [["Ba", "4e", 0.0538, 0.2473, 0.3891], ["Ba", "4e", 0.2784, 0.732, 0.9454], ["Bi", "4e", 0.4966, 0.5007, 0.72], ["V", "4e", 0.1843, 0.0175, 0.174], ["V", "4e", 0.1879, 0.02, 0.6708], ["P", "4e", 0.4053, 0.246, 0.4779], ["O", "4e", 0.1103, 0.5582, 0.7728], ["O", "4e", 0.1149, 0.5596, 0.0355], ["O", "4e", 0.1219, 0.5565, 0.533], ["O", "4e", 0.1274, 0.5554, 0.2812], ["O", "4e", 0.1694, 0.2488, 0.1674], ["O", "4e", 0.3013, 0.1362, 0.4502], ["O", "4e", 0.3158, 0.569, 0.7167], ["O", "4e", 0.3207, 0.5606, 0.1954], ["O", "4e", 0.3835, 0.0579, 0.9791], ["O", "4e", 0.4796, 0.2161, 0.378], ["O", "4e", 0.4846, 0.2037, 0.6103]], "relaxed_in": "r²SCAN", "starting_structure": "a calculated one from the Materials Project"}, "values": {"mean_charges_e": {"Ba": 1.68, "Bi": 2.12, "V": 2.23, "P": 3.83, "O": -1.25}, "charges_of_unlike_sites_e": {"O1": -1.05, "O2": -1.05, "O3": -1.04, "O4": -1.04, "O5": -1.19, "O6": -1.57, "O7": -1.13, "O8": -1.13, "O9": -1.56, "O10": -1.51, "O11": -1.51}, "mean_basin_volumes_Å3": {"Ba": 23.6, "Bi": 17.0, "V": 7.5, "P": 3.0, "O": 15.5}}, "ground_state": {"method": "r²SCAN", "program": "our DFT code", "energy_above_hull_meV_per_atom": 7, "magnetic_order": "none"}, "notes_on_the_results": {"notes": ["The remaining notes are on the crystal's structure and ground state.", "The ground state's band edges weren't searched for again with spin–orbit coupling, so its gap with that may be too wide.", "Without spin–orbit coupling, a wide gap in r²SCAN of an oxide of Bi is typically within about 10% of the measured edge of absorption."]}, "run_times": {"this_property": ["Our DFT code, r²SCAN single point with Bader charges (68 atoms, 50 k-points): 1.8 min on 16 vCPUs (Intel Xeon)."]}}